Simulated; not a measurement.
{"pair": "V–Hg", "atomic_numbers": [23, 80], "series": ["Short-range repulsion between V and another atom", "Short-range repulsion between Hg and another atom"], "about": "The energy of two neutral atoms as they're pushed together, over that of the separate atoms in the same method. It sets how an ion scatters and slows in plasma etching, sputtering and implantation. Each value is that of the lowest electronic state found with the nuclei at rest. A real collision can be too fast to stay in that state, and can eject electrons, and in a solid the neighbours change the last few eV.", "method": "All-electron calculations in PySCF, spin-unrestricted, with scalar relativity (spin-free X2C), Gaussian nuclei, density fitting and no spin–orbit coupling. The basis is Dyall's uncontracted all-electron triple-zeta one, to which we added even-tempered diffuse functions, and d and f functions in its gaps. It has no counterpoise correction. Of the functionals, r²SCAN is the main one, and only ωB97M-V has a term for dispersion.", "search": "At each distance r²SCAN searched the spins and the numbers of filled σ, π, δ and φ orbitals, in the like double-zeta basis, with real orbitals and the symmetry C2v. It moved one electron at a time, tried the neighbouring distances' configurations and orbitals, and tried opposite spins on the two atoms. The other methods ranked up to twelve of its configurations within 2 eV of its lowest, in that basis. Its own lowest few and each of theirs were then run in the triple-zeta basis, where each method gives its lowest. They all start from r²SCAN's orbitals, so they can miss a state that it puts higher or lacks, as where Hartree–Fock would part the two spins further, or slide into another of the same symmetry. No solution's stability was tested, so one may be a saddle point, and too high. For each free atom, up to eight within 2 eV were run in every method. A d-block atom was also run from every high-spin filling of its s and d orbitals, and of their hybrids. Under about 100 eV, Hartree–Fock then made a like search of its own for the pair, and gives the lower of its two results. MP2 and CCSD(T) weren't run on that search's states.", "correlated_methods": "CCSD(T) is unrestricted MP2 in the triple-zeta basis, plus the difference between CCSD(T) and MP2 in the double-zeta one, without its highest empty orbitals. For the pair it's the lowest over the configurations that are lowest in r²SCAN, ωB97M-V or MP2. A run with an amplitude over 0.6 has broken down, and isn't counted, for the pair or for an atom. CCSD(T) also needs the same Hartree–Fock determinant in both bases. So under 100 eV it isn't given where a jump in the difference between their MP2 correlation energies suggests otherwise, as at about 0.2% of points. MP2 and CCSD(T) correlate the outer 23 of the 103 electrons, and are given only at distances where a gap still lies between those and the rest. In MP2 tests of four heavy pairs that freeze shallow shells, that raised the repulsion by up to 4% at 20 to 110 eV, and by up to 16% at a few eV.", "formulas": "ZBL, Kr–C and Molière aren't calculations of this pair. They're the general screened Coulomb formulas that simulators of sputtering and implantation use, with the last two on Firsov's screening length, as in SDTrimSP's manual (Mutzke et al., report IPP 2019-02).", "numerical_checks": "A sample of 89 pairs was searched again, about twice as widely. Atoms with open d shells are the hardest to search, and there is one such atom in 39 of those pairs, and two in 14. Of the sample's 1845 distances, the second search was over 0.05 eV lower at 5 (at worst by 0.08 eV, for Mg–La at 2.2 Å, or 4% of its energy of 2.11 eV), and the first at 4 (at worst by 0.12 eV, for Br–Zr at 2 Å, or 7.1% of its energy of -1.67 eV). At 24 test geometries of 12 pairs, a much finer grid, exact integrals on the same density, and dropping fewer nearly dependent functions each moved r²SCAN's repulsion by at most 0.004 eV, and at most 0.7%.", "lab_check": "This sort of pair hasn't been checked against measurements, which we have only for pairs of noble gases. Pairs of noble gases missed our check against 26 curves of 14 pairs, which were fitted to the scattering of fast beams between 1954 and 1974, and mostly come from one review (Leonas, Sov. Phys. Usp. 15, 266 (1973)). At the middles of those curves, from 0.4 to 78 eV, r²SCAN's closest approach is off by a mean 5.4% (the mark was 5%, the signed mean is +3.7% and the worst 13%), CCSD(T)'s by 5.4% and the ZBL formula's by 9.7%. In its changes between pairs, of a mean 0.61 Å, r²SCAN is off by 21% (the mark was a third), with the right sign in 219 of the 222 over 0.1 Å.", "doubts": ["CCSD(T) puts the free V atom's configuration that is lowest in r²SCAN 0.4 eV over another. So the two methods' curves end in unlike atoms, and r²SCAN's last few eV are less sure, as are the formulas' errors against them."], "free_atoms_in_r²SCAN": {"V": {"spin": 5, "highest_filled_level_eV": -2.8, "spin_in_other_methods": {"ωB97M-V": 3, "Hartree–Fock": 3, "MP2": 3, "CCSD(T)": 3}}, "Hg": {"spin": 0, "highest_filled_level_eV": -7.01}}, "energies_eV": [{"distance_Å": 0.3, "r²SCAN": 10236.8, "LDA": 10214.2, "PBE0": 10231.4, "ωB97M-V": 10235.9, "Hartree–Fock": 10246.9, "ZBL": 11012.2, "Kr–C": 10133.8, "Molière": 10860.2}, {"distance_Å": 0.35, "r²SCAN": 6834.9, "LDA": 6815.7, "PBE0": 6830.7, "ωB97M-V": 6834.4, "Hartree–Fock": 6845.2, "ZBL": 7361.5, "Kr–C": 6739.6, "Molière": 7568.1}, {"distance_Å": 0.4, "r²SCAN": 4668.1, "LDA": 4653.1, "PBE0": 4665.1, "ωB97M-V": 4667.9, "Hartree–Fock": 4675.0, "ZBL": 5094.3, "Kr–C": 4630.2, "Molière": 5435.9}, {"distance_Å": 0.45, "r²SCAN": 3286.9, "LDA": 3274.6, "PBE0": 3284.6, "ωB97M-V": 3287.1, "Hartree–Fock": 3292.6, "ZBL": 3624.2, "Kr–C": 3265.6, "Molière": 3989.2}, {"distance_Å": 0.5, "r²SCAN": 2383.5, "LDA": 2372.9, "PBE0": 2381.8, "ωB97M-V": 2384.1, "Hartree–Fock": 2389.3, "ZBL": 2636.9, "Kr–C": 2353.9, "Molière": 2974.1}, {"distance_Å": 0.6, "r²SCAN": 1321.6, "LDA": 1312.8, "PBE0": 1320.5, "ωB97M-V": 1322.2, "Hartree–Fock": 1328.4, "ZBL": 1471.0, "Kr–C": 1288.3, "Molière": 1709.2}, {"distance_Å": 0.7, "r²SCAN": 748.1, "LDA": 741.9, "PBE0": 747.4, "ωB97M-V": 748.8, "Hartree–Fock": 753.1, "ZBL": 864.9, "Kr–C": 743.5, "Molière": 1013.2}, {"distance_Å": 0.8, "r²SCAN": 439.6, "LDA": 434.9, "PBE0": 439.2, "ωB97M-V": 440.3, "Hartree–Fock": 444.1, "ZBL": 528.8, "Kr–C": 446.0, "Molière": 613.7}, {"distance_Å": 0.9, "r²SCAN": 269.5, "LDA": 265.7, "PBE0": 269.3, "ωB97M-V": 270.1, "Hartree–Fock": 273.8, "ZBL": 333.4, "Kr–C": 275.2, "Molière": 377.8}, {"distance_Å": 1.0, "r²SCAN": 170.7, "LDA": 167.4, "PBE0": 170.6, "ωB97M-V": 171.2, "Hartree–Fock": 174.9, "MP2": 170.7, "CCSD(T)": 172.4, "ZBL": 215.6, "Kr–C": 173.4, "Molière": 235.5}, {"distance_Å": 1.1, "r²SCAN": 110.7, "LDA": 107.7, "PBE0": 110.7, "ωB97M-V": 111.2, "Hartree–Fock": 114.7, "MP2": 110.3, "CCSD(T)": 112.0, "ZBL": 142.6, "Kr–C": 110.9, "Molière": 148.2}, {"distance_Å": 1.2, "r²SCAN": 73.15, "LDA": 70.66, "PBE0": 73.33, "ωB97M-V": 73.73, "Hartree–Fock": 77.21, "MP2": 72.49, "CCSD(T)": 74.26, "ZBL": 96.18, "Kr–C": 71.86, "Molière": 94.11}, {"distance_Å": 1.3, "r²SCAN": 48.97, "LDA": 46.63, "PBE0": 49.28, "ωB97M-V": 49.71, "Hartree–Fock": 53.34, "MP2": 48.47, "CCSD(T)": 50.14, "ZBL": 66.05, "Kr–C": 46.98, "Molière": 60.17}, {"distance_Å": 1.4, "r²SCAN": 32.9, "LDA": 30.77, "PBE0": 33.34, "ωB97M-V": 33.76, "Hartree–Fock": 37.34, "MP2": 32.54, "CCSD(T)": 34.18, "ZBL": 46.11, "Kr–C": 30.95, "Molière": 38.69}, {"distance_Å": 1.5, "r²SCAN": 22.09, "LDA": 20.23, "PBE0": 22.59, "ωB97M-V": 23.02, "Hartree–Fock": 26.23, "MP2": 22.28, "CCSD(T)": 23.22, "ZBL": 32.68, "Kr–C": 20.51, "Molière": 25.01}, {"distance_Å": 1.6, "r²SCAN": 14.81, "LDA": 13.18, "PBE0": 15.3, "ωB97M-V": 15.72, "Hartree–Fock": 18.62, "MP2": 15.28, "CCSD(T)": 15.91, "ZBL": 23.47, "Kr–C": 13.67, "Molière": 16.24}, {"distance_Å": 1.8, "r²SCAN": 6.507, "LDA": 5.262, "PBE0": 6.927, "ωB97M-V": 7.278, "Hartree–Fock": 9.495, "MP2": 6.95, "CCSD(T)": 7.433, "ZBL": 12.55, "Kr–C": 6.142, "Molière": 6.924}, {"distance_Å": 2.0, "r²SCAN": 2.638, "LDA": 1.678, "PBE0": 2.962, "ωB97M-V": 3.259, "Hartree–Fock": 4.949, "MP2": 2.957, "CCSD(T)": 3.41, "ZBL": 6.981, "Kr–C": 2.797, "Molière": 2.989}, {"distance_Å": 2.2, "r²SCAN": 0.849, "LDA": 0.12, "PBE0": 1.089, "ωB97M-V": 1.351, "Hartree–Fock": 2.608, "MP2": 1.05, "CCSD(T)": 1.519, "ZBL": 4.003, "Kr–C": 1.287, "Molière": 1.303}, {"distance_Å": 2.4, "r²SCAN": 0.006, "LDA": -0.487, "PBE0": 0.198, "ωB97M-V": 0.417, "Hartree–Fock": 1.456, "MP2": 0.182, "CCSD(T)": 0.61, "ZBL": 2.349, "Kr–C": 0.597, "Molière": 0.573}, {"distance_Å": 2.6, "r²SCAN": -0.323, "LDA": -0.66, "PBE0": -0.169, "ωB97M-V": 0.043, "Hartree–Fock": 0.906, "MP2": -0.146, "CCSD(T)": 0.257, "ZBL": 1.403, "Kr–C": 0.279, "Molière": 0.254}], "closest_approach": {"about": "The turning point of a head-on collision with that energy in the centre-of-mass frame, by interpolating each method's energies.", "values": [{"energy_eV": 1, "distance_Å": {"r²SCAN": 2.176, "LDA": 2.067, "PBE0": 2.214, "ωB97M-V": 2.259, "Hartree–Fock": 2.555, "MP2": 2.208, "CCSD(T)": 2.293, "ZBL": 2.734, "Kr–C": 2.265, "Molière": 2.264}, "formulas'_errors_in_%_of_r²SCAN's_distance": {"ZBL": 25.7, "Kr–C": 4.1, "Molière": 4.1}, "of_the_methods_but_Hartree–Fock": {"spread_in_%_of_r²SCAN's_distance": 10.4, "against_ZBL": "all stop the atoms closer together"}}, {"energy_eV": 3, "distance_Å": {"r²SCAN": 1.973, "LDA": 1.906, "PBE0": 1.997, "ωB97M-V": 2.02, "Hartree–Fock": 2.155, "MP2": 1.997, "CCSD(T)": 2.032, "ZBL": 2.307, "Kr–C": 1.982, "Molière": 1.999}, "formulas'_errors_in_%_of_r²SCAN's_distance": {"ZBL": 16.9, "Kr–C": 0.4, "Molière": 1.3}, "of_the_methods_but_Hartree–Fock": {"spread_in_%_of_r²SCAN's_distance": 6.4, "against_ZBL": "all stop the atoms closer together"}}, {"energy_eV": 10, "distance_Å": {"r²SCAN": 1.697, "LDA": 1.662, "PBE0": 1.708, "ωB97M-V": 1.718, "Hartree–Fock": 1.784, "MP2": 1.709, "CCSD(T)": 1.722, "ZBL": 1.876, "Kr–C": 1.678, "Molière": 1.713}, "formulas'_errors_in_%_of_r²SCAN's_distance": {"ZBL": 10.6, "Kr–C": -1.1, "Molière": 1.0}, "of_the_methods_but_Hartree–Fock": {"spread_in_%_of_r²SCAN's_distance": 3.5, "against_ZBL": "all stop the atoms closer together"}}, {"energy_eV": 30, "distance_Å": {"r²SCAN": 1.423, "LDA": 1.406, "PBE0": 1.427, "ωB97M-V": 1.431, "Hartree–Fock": 1.462, "MP2": 1.421, "CCSD(T)": 1.434, "ZBL": 1.525, "Kr–C": 1.408, "Molière": 1.458}, "formulas'_errors_in_%_of_r²SCAN's_distance": {"ZBL": 7.2, "Kr–C": -1.1, "Molière": 2.5}, "of_the_methods_but_Hartree–Fock": {"spread_in_%_of_r²SCAN's_distance": 1.9, "against_ZBL": "all stop the atoms closer together"}}, {"energy_eV": 100, "distance_Å": {"r²SCAN": 1.124, "LDA": 1.117, "PBE0": 1.124, "ωB97M-V": 1.125, "Hartree–Fock": 1.134, "MP2": 1.123, "CCSD(T)": 1.127, "ZBL": 1.19, "Kr–C": 1.124, "Molière": 1.187}, "formulas'_errors_in_%_of_r²SCAN's_distance": {"ZBL": 5.8, "Kr–C": 0.0, "Molière": 5.6}, "of_the_methods_but_Hartree–Fock": {"spread_in_%_of_r²SCAN's_distance": 0.9, "against_ZBL": "all stop the atoms closer together"}}, {"energy_eV": 300, "distance_Å": {"r²SCAN": 0.877, "LDA": 0.875, "PBE0": 0.877, "ωB97M-V": 0.878, "Hartree–Fock": 0.88, "ZBL": 0.924, "Kr–C": 0.882, "Molière": 0.948}, "formulas'_errors_in_%_of_r²SCAN's_distance": {"ZBL": 5.3, "Kr–C": 0.5, "Molière": 8.1}, "of_the_methods_but_Hartree–Fock": {"spread_in_%_of_r²SCAN's_distance": 0.4, "against_ZBL": "all stop the atoms closer together"}}, {"energy_eV": 1000, "distance_Å": {"r²SCAN": 0.648, "LDA": 0.647, "PBE0": 0.648, "ωB97M-V": 0.648, "Hartree–Fock": 0.649, "ZBL": 0.672, "Kr–C": 0.645, "Molière": 0.703}, "formulas'_errors_in_%_of_r²SCAN's_distance": {"ZBL": 3.6, "Kr–C": -0.5, "Molière": 8.4}, "of_the_methods_but_Hartree–Fock": {"spread_in_%_of_r²SCAN's_distance": 0.2, "against_ZBL": "all stop the atoms closer together"}}, {"energy_eV": 3000, "distance_Å": {"r²SCAN": 0.4638, "LDA": 0.4632, "PBE0": 0.4637, "ωB97M-V": 0.4639, "Hartree–Fock": 0.4641, "ZBL": 0.4793, "Kr–C": 0.4627, "Molière": 0.4985}, "formulas'_errors_in_%_of_r²SCAN's_distance": {"ZBL": 3.3, "Kr–C": -0.3, "Molière": 7.5}, "of_the_methods_but_Hartree–Fock": {"spread_in_%_of_r²SCAN's_distance": 0.1, "against_ZBL": "all stop the atoms closer together"}}]}, "momentum_transfer_cross_section": {"about": "The classical scattering integral of 1 − cos θ over the impact area, at that energy in the centre-of-mass frame, by our own quadrature. A calculated curve counts only where it's positive, so the pair's attraction is left out. The nuclear stopping is the energy that the moving atom loses to one at rest, integrated over the impact area, and so is that area times half its loss in a head-on collision. It's for the elements' mean masses, and leaves out electronic stopping.", "values": [{"energy_eV": 100, "area_Å²": {"r²SCAN": 4.61, "LDA": 4.55, "PBE0": 4.62, "ωB97M-V": 4.63, "MP2": 4.59, "CCSD(T)": 4.64, "ZBL": 5.16, "Kr–C": 4.55, "Molière": 5.01}, "formulas'_errors_in_%_of_r²SCAN's_area": {"ZBL": 11.8, "Kr–C": -1.3, "Molière": 8.5}, "nuclear_stopping": {"V on Hg": {"energy_in_the_laboratory_eV": 125, "eV_Å²": {"r²SCAN": 187.0, "ZBL": 209.0}}, "Hg on V": {"energy_in_the_laboratory_eV": 494, "eV_Å²": {"r²SCAN": 736.0, "ZBL": 823.0}}}}, {"energy_eV": 300, "area_Å²": {"r²SCAN": 2.87, "LDA": 2.85, "PBE0": 2.86, "ωB97M-V": 2.87, "ZBL": 3.18, "Kr–C": 2.88, "Molière": 3.29}, "formulas'_errors_in_%_of_r²SCAN's_area": {"ZBL": 10.9, "Kr–C": 0.6, "Molière": 14.8}, "nuclear_stopping": {"V on Hg": {"energy_in_the_laboratory_eV": 376, "eV_Å²": {"r²SCAN": 348.0, "ZBL": 386.0}}, "Hg on V": {"energy_in_the_laboratory_eV": 1481, "eV_Å²": {"r²SCAN": 1370.0, "ZBL": 1520.0}}}}, {"energy_eV": 1000, "area_Å²": {"r²SCAN": 1.6, "LDA": 1.59, "PBE0": 1.6, "ωB97M-V": 1.6, "ZBL": 1.74, "Kr–C": 1.6, "Molière": 1.89}, "formulas'_errors_in_%_of_r²SCAN's_area": {"ZBL": 8.8, "Kr–C": 0.1, "Molière": 18.2}, "nuclear_stopping": {"V on Hg": {"energy_in_the_laboratory_eV": 1254, "eV_Å²": {"r²SCAN": 648.0, "ZBL": 705.0}}, "Hg on V": {"energy_in_the_laboratory_eV": 4938, "eV_Å²": {"r²SCAN": 2550.0, "ZBL": 2780.0}}}}, {"energy_eV": 3000, "area_Å²": {"r²SCAN": 0.866, "LDA": 0.863, "PBE0": 0.865, "ωB97M-V": 0.866, "ZBL": 0.923, "Kr–C": 0.857, "Molière": 1.01}, "formulas'_errors_in_%_of_r²SCAN's_area": {"ZBL": 6.7, "Kr–C": -1.0, "Molière": 16.9}, "nuclear_stopping": {"V on Hg": {"energy_in_the_laboratory_eV": 3762, "eV_Å²": {"r²SCAN": 1050.0, "ZBL": 1120.0}}, "Hg on V": {"energy_in_the_laboratory_eV": 14813, "eV_Å²": {"r²SCAN": 4140.0, "ZBL": 4420.0}}}}]}, "electronic_states": {"about": "In r²SCAN. The screening is the energy as a share of the bare nuclei's repulsion. The spin is the excess of electrons with one spin over those with the other, or 2S. Where S² is well over S(S + 1), the determinant mixes several spin states, and its spin needn't be the true ground state's. Other methods' spins are given where their lowest configuration's differs. A dipole is positive if the second atom's end is. The next configuration's energy is over the lowest's, and is given only where one that was run lies within 1 eV. It has to differ in its numbers of σ, π, δ or φ electrons, or of doubly filled orbitals.", "values": [{"distance_Å": 0.3, "screening": 0.116, "electrons": "36 σ, 43 π, 20 δ, 4 φ", "spin": 1, "S²": 0.75, "highest_filled_level_eV": -5.69, "dipole_D": 1.36, "next_configuration_eV": 0.17, "starts_tried": 6}, {"distance_Å": 0.35, "screening": 0.0903, "electrons": "36 σ, 43 π, 20 δ, 4 φ", "spin": 1, "S²": 0.75, "highest_filled_level_eV": -5.24, "dipole_D": 1.56, "next_configuration_eV": 0.8, "starts_tried": 6}, {"distance_Å": 0.4, "screening": 0.0705, "electrons": "37 σ, 42 π, 20 δ, 4 φ", "spin": 3, "S²": 3.76, "highest_filled_level_eV": -3.49, "dipole_D": 2.37, "spin_in_other_methods": {"LDA": 1}, "next_configuration_eV": 0.16, "starts_tried": 13}, {"distance_Å": 0.45, "screening": 0.0558, "electrons": "37 σ, 42 π, 20 δ, 4 φ", "spin": 3, "S²": 3.76, "highest_filled_level_eV": -3.7, "dipole_D": 2.63, "next_configuration_eV": 0.48, "starts_tried": 12}, {"distance_Å": 0.5, "screening": 0.045, "electrons": "37 σ, 42 π, 20 δ, 4 φ", "spin": 3, "S²": 3.76, "highest_filled_level_eV": -3.58, "dipole_D": 2.54, "next_configuration_eV": 0.39, "starts_tried": 17}, {"distance_Å": 0.6, "screening": 0.0299, "electrons": "37 σ, 42 π, 20 δ, 4 φ", "spin": 3, "S²": 3.77, "highest_filled_level_eV": -3.88, "dipole_D": -3.29, "spin_in_other_methods": {"LDA": 1, "PBE0": 1, "ωB97M-V": 1}, "next_configuration_eV": 0.12, "starts_tried": 20}, {"distance_Å": 0.7, "screening": 0.0198, "electrons": "38 σ, 42 π, 19 δ, 4 φ", "spin": 3, "S²": 3.77, "highest_filled_level_eV": -3.7, "dipole_D": -2.96, "starts_tried": 26}, {"distance_Å": 0.8, "screening": 0.0133, "electrons": "38 σ, 42 π, 19 δ, 4 φ", "spin": 3, "S²": 3.77, "highest_filled_level_eV": -2.75, "dipole_D": -2.57, "next_configuration_eV": 0.71, "starts_tried": 27}, {"distance_Å": 0.9, "screening": 0.00916, "electrons": "38 σ, 42 π, 19 δ, 4 φ", "spin": 3, "S²": 3.77, "highest_filled_level_eV": -2.46, "dipole_D": -2.58, "spin_in_other_methods": {"Hartree–Fock": 5}, "next_configuration_eV": 0.37, "starts_tried": 26}, {"distance_Å": 1.0, "screening": 0.00644, "electrons": "38 σ, 42 π, 19 δ, 4 φ", "spin": 3, "S²": 3.77, "highest_filled_level_eV": -2.62, "dipole_D": -2.88, "spin_in_other_methods": {"Hartree–Fock": 5}, "next_configuration_eV": 0.34, "starts_tried": 26}, {"distance_Å": 1.1, "screening": 0.0046, "electrons": "38 σ, 42 π, 19 δ, 4 φ", "spin": 3, "S²": 3.77, "highest_filled_level_eV": -2.92, "dipole_D": -3.35, "spin_in_other_methods": {"Hartree–Fock": 5, "MP2": 5, "CCSD(T)": 5}, "next_configuration_eV": 0.11, "starts_tried": 26}, {"distance_Å": 1.2, "screening": 0.00331, "electrons": "39 σ, 42 π, 18 δ, 4 φ", "spin": 5, "S²": 8.76, "highest_filled_level_eV": -4.56, "dipole_D": -0.65, "spin_in_other_methods": {"ωB97M-V": 3}, "next_configuration_eV": 0.2, "starts_tried": 22}, {"distance_Å": 1.3, "screening": 0.0024, "electrons": "39 σ, 42 π, 18 δ, 4 φ", "spin": 5, "S²": 8.76, "highest_filled_level_eV": -4.59, "dipole_D": -1.95, "next_configuration_eV": 0.63, "starts_tried": 16}, {"distance_Å": 1.4, "screening": 0.00174, "electrons": "39 σ, 42 π, 18 δ, 4 φ", "spin": 5, "S²": 8.76, "highest_filled_level_eV": -4.2, "dipole_D": -2.15, "next_configuration_eV": 0.81, "starts_tried": 17}, {"distance_Å": 1.5, "screening": 0.00125, "electrons": "39 σ, 42 π, 18 δ, 4 φ", "spin": 5, "S²": 8.76, "highest_filled_level_eV": -3.99, "dipole_D": -1.8, "starts_tried": 17}, {"distance_Å": 1.6, "screening": 0.000894, "electrons": "39 σ, 42 π, 18 δ, 4 φ", "spin": 5, "S²": 8.76, "highest_filled_level_eV": -3.92, "dipole_D": -1.43, "starts_tried": 17}, {"distance_Å": 1.8, "screening": 0.000442, "electrons": "39 σ, 42 π, 18 δ, 4 φ", "spin": 5, "S²": 8.76, "highest_filled_level_eV": -3.49, "dipole_D": -0.79, "next_configuration_eV": 0.73, "starts_tried": 16}, {"distance_Å": 2.0, "screening": 0.000199, "electrons": "39 σ, 42 π, 18 δ, 4 φ", "spin": 5, "S²": 8.76, "highest_filled_level_eV": -3.27, "dipole_D": -0.22, "next_configuration_eV": 0.26, "starts_tried": 19}, {"distance_Å": 2.2, "screening": 7.05e-05, "electrons": "39 σ, 42 π, 18 δ, 4 φ", "spin": 5, "S²": 8.76, "highest_filled_level_eV": -3.18, "dipole_D": 0.11, "next_configuration_eV": 0.03, "starts_tried": 19}, {"distance_Å": 2.4, "screening": 5.81e-07, "electrons": "40 σ, 42 π, 17 δ, 4 φ", "spin": 5, "S²": 8.76, "highest_filled_level_eV": -3.46, "dipole_D": -0.68, "next_configuration_eV": 0.05, "starts_tried": 19}, {"distance_Å": 2.6, "screening": -3.17e-05, "electrons": "40 σ, 42 π, 17 δ, 4 φ", "spin": 5, "S²": 8.76, "highest_filled_level_eV": -3.38, "dipole_D": -0.72, "next_configuration_eV": 0.07, "starts_tried": 19}]}, "convergence_with_the_basis": [{"distance_Å": 0.45, "r²SCAN_eV": {"double_zeta": 3331.2, "triple_zeta": 3286.9, "quadruple_zeta": 3283.1}, "triple_over_quadruple_in_%": 0.1}, {"distance_Å": 0.9, "r²SCAN_eV": {"double_zeta": 276.2, "triple_zeta": 269.5, "quadruple_zeta": 268.0}, "triple_over_quadruple_in_%": 0.6}, {"distance_Å": 1.4, "r²SCAN_eV": {"double_zeta": 33.46, "triple_zeta": 32.9, "quadruple_zeta": 32.82}, "triple_over_quadruple_in_%": 0.2}, {"distance_Å": 2.0, "r²SCAN_eV": {"double_zeta": 2.627, "triple_zeta": 2.638, "quadruple_zeta": 2.633}, "triple_over_quadruple_in_%": 0.2}], "against_VASP": {"about": "How close VASP's PAW files can come. These are other runs than those above: r²SCAN without spin and with Fermi smearing of 0.3 eV, for the pair and its atoms, so that both codes treat spin and occupations alike. The values are free energies. VASP had its PBE-made files, a cubic box of 11 Å and the stated cutoff. Its error is against PySCF with all electrons, and includes those of its frozen cores, its overlapping spheres, its cutoff and its box, and that of PySCF's basis. The box's reached 3.5% in tests with Cs, at 3 eV. VASP's error is given as a percentage only where the all-electron repulsion is over 3 eV. A null is a run that didn't converge or finish, as VASP's may not where its spheres overlap far.", "values": [{"distance_Å": 1.0, "all_electrons_eV": 168.5, "VASP_eV": {"V and Hg at 400 eV": 100.1, "V_pv and Hg at 400 eV": 179.0, "V_sv_GW and Hg_sv_GW at 900 eV": 202.0}, "error_in_%": {"V and Hg at 400 eV": -40.6, "V_pv and Hg at 400 eV": 6.3, "V_sv_GW and Hg_sv_GW at 900 eV": 19.9}}, {"distance_Å": 1.1, "all_electrons_eV": 108.6, "VASP_eV": {"V and Hg at 400 eV": 68.78, "V_pv and Hg at 400 eV": 116.5, "V_sv_GW and Hg_sv_GW at 900 eV": 125.1}, "error_in_%": {"V and Hg at 400 eV": -36.6, "V_pv and Hg at 400 eV": 7.3, "V_sv_GW and Hg_sv_GW at 900 eV": 15.2}}, {"distance_Å": 1.2, "all_electrons_eV": 71.18, "VASP_eV": {"V and Hg at 400 eV": 47.7, "V_pv and Hg at 400 eV": 76.44, "V_sv_GW and Hg_sv_GW at 900 eV": 78.91}, "error_in_%": {"V and Hg at 400 eV": -33.0, "V_pv and Hg at 400 eV": 7.4, "V_sv_GW and Hg_sv_GW at 900 eV": 10.9}}, {"distance_Å": 1.3, "all_electrons_eV": 47.35, "VASP_eV": {"V and Hg at 400 eV": 33.48, "V_pv and Hg at 400 eV": 50.68, "V_sv_GW and Hg_sv_GW at 900 eV": 50.57}, "error_in_%": {"V and Hg at 400 eV": -29.3, "V_pv and Hg at 400 eV": 7.0, "V_sv_GW and Hg_sv_GW at 900 eV": 6.8}}, {"distance_Å": 1.4, "all_electrons_eV": 31.74, "VASP_eV": {"V and Hg at 400 eV": 23.76, "V_pv and Hg at 400 eV": 33.86, "V_sv_GW and Hg_sv_GW at 900 eV": 32.84}, "error_in_%": {"V and Hg at 400 eV": -25.2, "V_pv and Hg at 400 eV": 6.7, "V_sv_GW and Hg_sv_GW at 900 eV": 3.5}}, {"distance_Å": 1.5, "all_electrons_eV": 21.26, "VASP_eV": {"V and Hg at 400 eV": 16.94, "V_pv and Hg at 400 eV": 22.72, "V_sv_GW and Hg_sv_GW at 900 eV": 21.59}, "error_in_%": {"V and Hg at 400 eV": -20.3, "V_pv and Hg at 400 eV": 6.9, "V_sv_GW and Hg_sv_GW at 900 eV": 1.6}}, {"distance_Å": 1.6, "all_electrons_eV": 14.12, "VASP_eV": {"V and Hg at 400 eV": 12.0, "V_pv and Hg at 400 eV": 15.19, "V_sv_GW and Hg_sv_GW at 900 eV": 14.26}, "error_in_%": {"V and Hg at 400 eV": -15.0, "V_pv and Hg at 400 eV": 7.5, "V_sv_GW and Hg_sv_GW at 900 eV": 1.0}}, {"distance_Å": 1.8, "all_electrons_eV": 5.915, "VASP_eV": {"V and Hg at 400 eV": 5.596, "V_pv and Hg at 400 eV": 6.465, "V_sv_GW and Hg_sv_GW at 900 eV": 5.984}, "error_in_%": {"V and Hg at 400 eV": -5.4, "V_pv and Hg at 400 eV": 9.3, "V_sv_GW and Hg_sv_GW at 900 eV": 1.2}}, {"distance_Å": 2.0, "all_electrons_eV": 2.131, "VASP_eV": {"V and Hg at 400 eV": 2.163, "V_pv and Hg at 400 eV": 2.382, "V_sv_GW and Hg_sv_GW at 900 eV": 2.171}}, {"distance_Å": 2.2, "all_electrons_eV": 0.456, "VASP_eV": {"V and Hg at 400 eV": 0.506, "V_pv and Hg at 400 eV": 0.577, "V_sv_GW and Hg_sv_GW at 900 eV": 0.487}}]}, "run_times": ["a free atom's levels in PySCF, in r²SCAN and then Hartree–Fock, to choose its frozen core, 2 runs (1 atoms): 5 to 8 s each on 16 vCPUs (AMD EPYC).", "all-electron runs of a free atom in PySCF: a search of its configurations in r²SCAN, and then LDA, PBE0, ωB97M-V, Hartree–Fock, MP2 and CCSD(T), 2 runs (1 atoms): 48 to 110 s each on 16 vCPUs (AMD EPYC, Intel Xeon).", "all-electron runs of the pair at each distance in PySCF: a search of its configurations in r²SCAN, and then LDA, PBE0, ωB97M-V, Hartree–Fock, MP2 and CCSD(T) (2 atoms): 6,603 s on 32 vCPUs (AMD EPYC).", "a search of the pair's configurations, in all-electron Hartree–Fock in PySCF (2 atoms): 6,032 s on 32 vCPUs (AMD EPYC).", "all-electron runs of a free atom in PySCF, from each high-spin filling of its s and d orbitals: r²SCAN, LDA, PBE0, ωB97M-V, Hartree–Fock, MP2 and CCSD(T) (1 atoms): 79 s on 16 vCPUs (AMD EPYC).", "all-electron r²SCAN single points without spin in PySCF, of the pair and its atoms (2 atoms): 314 s on 16 vCPUs (Intel Xeon)."]}